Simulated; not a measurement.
{"formula": "Ti6RuTe2", "space_group": "P-62m", "property": "relaxed structure and formation energy", "method": {"name": "r²SCAN", "program": "dft", "known_error": "On compounds other than oxides and halides in our tests, it missed measured formation enthalpies by 0.06 eV per atom and volumes by 1.6% on average. Its competing phases and elements may have used any of our builds. Put on one zero, their energies agreed within 0.13 meV per atom in nine of ten, but about one magnetic run in fifty ended in another state."}, "notes": ["A learned potential took the relaxation's first steps, and DFT finished it. No distortion of lower symmetry was looked for, except any that an order of spins or orbitals brings, so the crystal may be unstable against one.", "The values with spin–orbit coupling rest on a further run, with no atom moved. All the others leave it out.", "The hull is built from a list of measured and predicted phases of these elements, in the same method. Most of those were relaxed by a learned potential and then loosely by DFT, which in a few left the potential's cell as it was.", "In our tests the cohesive energies of 22 transition metals missed by 0.4 eV per atom on average, and a compound carries its elements' errors in proportion.", "The states at the Fermi level are averaged over about 0.1 eV.", "A label such as Ti1 counts that element's sites, in the structure's order.", "Our list of phases has no other structure of this formula, so none was compared."], "values": {"formation_energy_eV_per_atom": -0.477, "energy_above_hull_meV_per_atom": 110, "cohesive_energy_eV_per_atom": 4.8, "band_gap_eV": 0.0, "states_at_fermi_level_per_eV_per_atom": 0.85, "unenhanced_sommerfeld_coefficient_mJ_per_K2_per_mol_of_atoms": 2.01, "density_g_per_cm3": 6.66, "volume_Å3_per_atom": 17.83, "magnetic_order": "none", "formation_energy_with_spin_orbit_eV_per_atom": -0.471, "band_gap_with_spin_orbit_eV": 0.0, "states_at_fermi_level_with_spin_orbit_per_eV_per_atom": 0.85, "dimensions_of_bonding": 3, "is_polar": false, "nearest_neighbours_Å": {"Ti–Ru": 2.5, "Ti–Te": 2.81}, "neighbours": {"Ti1": "4 Te at 2.82 Å, 1 Ru at 2.94 Å and 8 Ti (4 at 3.09, 2 at 3.10 and 2 at 3.44 Å)", "Ti2": "2 Ru at 2.50 Å (87° apart), 2 Te at 2.81 Å and 10 Ti at 3.09 to 3.44 Å", "Ru": "9 Ti (6 at 2.50 and 3 at 2.94 Å)", "Te": "9 Ti (3 at 2.81 and 6 at 2.82 Å)"}, "shortest_distances_of_other_pairs_Å": {"Ru–Ru": 3.44}, "lowest_mixture_of_other_formulas": [{"formula": "Ti5Te4", "space_group": "I4/m", "share_of_atoms": 0.5, "formation_energy_eV_per_atom": -0.788, "structure_is_from": "the Materials Project"}, {"formula": "Ti4Ru", "space_group": "R-3m", "share_of_atoms": 0.444, "formation_energy_eV_per_atom": -0.348, "structure_is_by_analogy": true}, {"formula": "Ti3Ru2", "space_group": "I4/mmm", "share_of_atoms": 0.056, "formation_energy_eV_per_atom": -0.688, "structure_is_from": "our own calculations"}], "energy_above_that_mixture_meV_per_atom": 110}, "structure": {"cell": {"a": 7.343, "c": 3.436}, "sites": [["Ti", "3f", 0.4008, 0, 0], ["Ti", "3g", 0.7518, 0, 0.5], ["Ru", "1a", 0, 0, 0], ["Te", "2d", "1/3", "2/3", 0.5]], "relaxed_in": "r²SCAN", "before_relaxation": {"source": "a calculated one from the Open Quantum Materials Database", "space_group": "P-62m", "cell": {"a": 7.366, "c": 3.422}, "sites": [["Ti", "3f", 0.3971, 0, 0], ["Ti", "3g", 0.7516, 0, 0.5], ["Ru", "1a", 0, 0, 0], ["Te", "2d", "1/3", "2/3", 0.5]]}}, "notes_on_the_results": {"notes": ["Through its 4 Te, Ti1 shares edges with 8 Ti, and corners with 16 Ti (Ti–Te–Ti 67 to 143°). Through its 2 Te, Ti2 shares edges with 2 Ti, and corners with 12 Ti (Ti–Te–Ti 67 to 143°). That count leaves out Ru.", "The formation energy is relative to ω-Ti (lower in r²SCAN than its usual form), hcp Ru and trigonal Te.", "No lower state came from starting with parallel or opposed spins. The first, coarse run had moments, which died in the relaxation."]}, "run_times": {"relaxation_and_ground_state": ["The learned potential PET-MAD, first guess at the structure, which DFT may not use (9 atoms): 18 s on 4 vCPUs (AMD EPYC).", "r²SCAN single point, 15 runs (9 atoms): from 12 s (250 k-points, light settings) to 39 s (250 k-points, spin-polarised, light settings) on 4 vCPUs (AMD EPYC), summing to 6.6 min.", "r²SCAN single point, 3 runs (18 atoms, spin-polarised, light settings): from 15 s (5×5×5 k-mesh) to 33 s (180 k-points) on 16 vCPUs (AMD EPYC), summing to 64 s.", "r²SCAN relaxation, 2 runs (9 atoms, 275 k-points, spin-polarised, 6 steps): 20 s each on 16 vCPUs (AMD EPYC).", "r²SCAN single point with band energies (9 atoms, 324 k-points, bands at 140 k-points): 9 s on 16 vCPUs (AMD EPYC).", "r²SCAN single point with density of states (9 atoms, 144 k-points, 1,152-point k-mesh for the density of states): 18 s on 4 vCPUs (AMD EPYC).", "r²SCAN+SOC single point with density of states (9 atoms, 144 k-points, 1,152-point k-mesh for the density of states): 22 s on 16 vCPUs (AMD EPYC).", "Together these used 65 vCPU-minutes."]}}